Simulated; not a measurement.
{"formula": "AcNiSi3", "space_group": "I4mm", "property": "optical response and colour of a metal", "method": {"name": "r²SCAN", "program": "dft", "known_error": "In our tests on 21 metals, its reflectance near 633 nm missed the measured one by 4 percentage points in the median, but by 19 to 28 in copper, TiN and AuAl₂, and in an earlier test by 38 in VN."}, "notes": ["The spectrum is that of independent particles, without local fields or spin–orbit coupling. The free electrons' damping isn't calculated, but taken as 0.1 eV. The transitions between bands are smeared by 0.1 eV, and their lifetimes, which would smooth peaks and dips, are left out.", "A reflectance is a flat surface's at normal incidence, and the colour is that of its mirror reflection in daylight. They and ε are means over polarisations. The film is free-standing and has that mean ε, and the sunlight is AM1.5G. The sphere is far smaller than the wavelength, and a value for a range is a mean over photon energy.", "The lowest plasmon is taken as the first energy at which ε₁ rises through zero with an ε₂ under 2, or under 5 if that zero is sharp. The strongest peak of energy loss can lie far higher. Over 8 eV ε₁ often grazes zero, so the plasmon can be many eV wide, and another zero could have counted. Its energy hasn't been tested against measurement."], "values": {"unscreened_plasma_energy_of_free_electrons_eV": 4.68, "least_unscreened_plasma_energy_over_polarisations_eV": 2.42, "polarisation_of_plasmon_and_onset": "across c", "lowest_plasmon_eV": 15.18, "interband_onset_eV": null, "reflectance_percent": {"450 nm": 56, "550 nm": 55, "633 nm": 56, "650 nm": 55}, "permittivity_at_633_nm": {"ε1": 6.1, "ε2": 26}, "interband_ε2": {"0.5 eV": 29, "0.75 eV": 33, "1 eV": 28, "1.25 eV": 28, "1.5 eV": 23, "2 eV": 26, "3 eV": 20, "5 eV": 11}, "colour_CIELAB": {"L*": 79, "a*": 1, "b*": -1, "C*": 1}, "sunlight_absorbed_by_an_opaque_piece_percent": 42, "daylight_through_a_10_nm_film_percent": 18, "width_of_hyperbolic_range_eV": 0.0, "absorption_of_a_small_sphere_in_water_um2_per_um3": {"400 to 700 nm": 11, "700 to 1350 nm": 4.6}, "mean_interband_ε2_from_800_to_2500_nm": 28}, "structure": {"cell": {"a": 4.318, "c": 9.63}, "sites": [["Ac", "2a", 0, 0, 0], ["Ni", "2a", 0, 0, 0.3484], ["Si", "2a", 0, 0, 0.602], ["Si", "4b", 0, 0.5, 0.2465]], "relaxed_in": "r²SCAN", "starting_structure": "a calculated one from the Alexandria database"}, "ground_state": {"method": "r²SCAN", "program": "dft", "energy_above_hull_meV_per_atom": 0, "magnetic_order": "none"}, "notes_on_the_results": {"notes": ["The free electrons' plasma energy is 4.68 eV (5.5 across c and 2.4 along c). The plasmon is given for light polarised across c, where the crystal conducts best. That polarisation's ε₁ first rises through zero at 1.43 eV, but with an ε₂ of 27 that is too damped to count as a plasmon. The lowest zero that is sharp, or has little loss, is the plasmon at 15.18 eV.", "For light polarised across c, the ε₂ of the transitions between bands is already over 1 at 0.3 eV, the lowest energy that is looked at, so no onset is given. A clear window, in which it stays under 1 just above the plasmon, is looked for only where the plasmon lies under 5 eV.", "At 633 nm, depending on the polarisation, it reflects 58% across c and 52% along c, a contrast of 6 points.", "The absorption of a small sphere of it in water has no strong, clear peak between 0.5 and 5 eV, but rises to 48 μm² per μm³ by 5 eV. The sphere's plasmon needs ε₁ near −3.5 and a small ε₂.", "From 0.35 eV to 1.42 eV, ε₁ is negative for one polarisation and positive for another, and that is the widest of several such stretches. But to count as hyperbolic it has to be larger in size than ε₂ in both, and no such range is 0.05 eV wide. Within that stretch it comes nearest at 0.57 eV, where ε is −56 + 47i across c and 25 + 25i along c."]}, "run_times": {"this_property": ["r²SCAN single point with independent-particle optics (5 atoms, 600 k-points, 44 empty bands, k·p interpolation between the k-points): 11 min on 4 vCPUs (Intel Xeon)."]}}